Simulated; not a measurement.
{"material": "amorphous B₄₈Si₃₃N₁₉ at 2.093 g/cm³", "family": "covalent amorphous films", "design": {"base": "B", "second": "Si", "second_percent": 33, "third": "N", "third_percent": 19, "fourth": null, "fourth_percent": 0, "packing": 80}, "nominal_atomic_percent": {"B": 48.0, "N": 19.0, "Si": 33.0}, "method": "One cell of this glass, which learned potentials quenched from the melt and DFT then relaxed. One cell's values scatter about the glass's. Springs hindered gas molecules from forming while it was hot, and where there is Si they also hinder any O from bonding to C or H. The density is an input. So fast a quench leaves far more dangling bonds than a real film has, and the composition may really crystallise or unmix. VASP then calculated the cells in r²SCAN+rVV10 at one k-point, without spin. A cell counts as relaxed if no force is over 0.15 eV/Å. A learned potential proposes how the ions follow a strain or a field, and directions in which it slides are pinned. That can leave one cell's modulus a fifth too high. The moduli are Voigt's averages, an upper bound. Neighbours are counted within 0.4 Å of the sum of their covalent radii but not across four-membered rings, and their means are over the atoms other than hydrogen. The mean bond length averages each kind of bond's median, and leaves out bonds to hydrogen. The formation energy is from the elements' crystals and molecules, whose runs had their own cutoff and k-meshes, with no correction. The electrons' responses are plain r²SCAN's. The spectrum is of independent electrons on a finer mesh, with the empty bands raised by HSE06's shift. The index is at 633 nm, from ε∞ in a finite field, with that spectrum's dispersion. A defect's absorption can pull a cell's index below √ε∞.", "check_against_measurements": {"summary": "Against measurements on deposited films, at their measured densities, this method's mean error, and its root-mean-square error in a change, were: Young's modulus 15% high and 31% (9 cases, and 4 with no value); index 31% high and 76% (10 cases, and 7 with no value); dielectric constant κ 4% low and 23% (13 cases, and 1 with no value). Over amorphous materials of all sorts, they were 1% high and 2% for 50 bond lengths, and 1% high and 13% for 53 coordination numbers. The index did no better than predicting no change. No formation energy or thermal conductivity was compared.", "properties": {"Young's modulus": {"bar": "missed, with an error in a change of 31%, against a bar of 22% and 143% for predicting no change", "least_change_taken_as_resolved": "37%"}, "dielectric constant κ": {"bar": "missed, with an error in a change of 23%, against a bar of 15% and 40% for predicting no change", "least_change_taken_as_resolved": "27%"}, "mean bond length": {"bar": "missed, with an error in a change of 2.7% among films, against a bar of 2% and 22% for predicting no change", "least_change_taken_as_resolved": "4%"}, "mean coordination number": {"bar": "missed, with an error in a change of 13% (15% among films), against a bar of 10% and 69% for predicting no change", "least_change_taken_as_resolved": "17%"}}, "failed": {"refractive index": "an error in a change of 76%, against a bar of 3.5% and 18% for predicting no change"}}, "caution": "Some of these results are doubtful; see the notes after them.", "atoms_in_the_cell": {"B": 49, "N": 19, "Si": 34}, "density_g_per_cm3": 2.093, "youngs_modulus_gpa": 132.05, "mean_coordination": 3.98, "mean_bond_length_angstrom": 1.897, "formation_energy_ev_per_atom": -0.041, "pressure_gpa": -3.443, "bulk_modulus_gpa": 79.215, "shear_modulus_gpa": 54.023, "failures": [], "structure_from_the_learned_potential": {"cubic_cell_side_angstrom": 11.157, "positions_angstrom": {"B": [[7.228, 10.697, 2.728], [6.966, 7.775, 3.554], [6.712, 11.022, 4.32], [8.483, 10.75, 0.017], [3.877, 6.298, 6.161], [5.66, 1.391, 4.909], [10.895, 4.613, 8.322], [8.15, 5.677, 4.117], [5.244, 10.433, 6.757], [10.259, 9.2, 6.792], [8.648, 5.225, 8.416], [1.991, 10.309, 2.945], [9.091, 5.926, 9.963], [9.936, 10.005, 8.476], [4.498, 0.341, 5.727], [9.211, 8.373, 10.505], [6.137, 6.028, 8.538], [0.297, 0.762, 6.602], [0.159, 10.444, 7.558], [6.87, 10.5, 6.083], [3.537, 10.675, 2.273], [6.766, 8.961, 2.299], [3.737, 5.167, 8.491], [0.03, 7.878, 5.962], [10.061, 1.847, 6.413], [9.602, 10.052, 10.154], [5.702, 5.882, 4.621], [7.239, 0.985, 5.477], [5.944, 8.695, 0.967], [5.391, 9.936, 5.147], [9.523, 4.633, 4.341], [7.705, 0.44, 1.267], [8.752, 1.686, 5.269], [5.97, 0.877, 6.65], [1.458, 4.594, 9.078], [5.206, 8.421, 9.62], [4.944, 2.558, 3.878], [0.039, 10.32, 5.84], [2.209, 2.755, 5.765], [9.519, 9.37, 0.557], [8.265, 9.89, 1.645], [10.04, 9.506, 2.234], [2.892, 0.609, 5.819], [10.096, 6.005, 1.157], [4.917, 8.253, 4.986], [1.744, 6.362, 7.343], [2.459, 8.264, 5.849], [0.558, 2.346, 5.92], [1.875, 1.545, 6.81]], "N": [[3.777, 7.694, 5.701], [9.699, 5.596, 0.004], [10.493, 6.453, 2.363], [5.844, 7.321, 4.403], [8.218, 7.108, 3.752], [9.616, 4.534, 7.627], [8.728, 7.362, 9.744], [2.823, 4.528, 9.421], [7.448, 5.896, 7.89], [6.798, 5.087, 4.132], [5.169, 4.983, 8.755], [1.397, 7.479, 6.489], [5.14, 8.769, 11.054], [0.32, 3.742, 9.34], [10.867, 7.31, 4.665], [0.866, 5.531, 8.128], [6.012, 7.41, 9.004], [4.571, 5.322, 5.359], [3.173, 5.958, 7.398]], "Si": [[10.079, 1.008, 8.281], [1.79, 9.256, 10.674], [3.513, 3.892, 10.91], [11.125, 5.693, 3.834], [0.063, 1.804, 0.931], [8.882, 2.158, 1.362], [0.884, 9.041, 1.735], [5.217, 10.115, 3.135], [3.119, 5.678, 1.35], [2.348, 1.224, 8.836], [9.778, 3.763, 6.068], [6.161, 1.519, 8.597], [1.671, 7.206, 0.507], [8.248, 9.462, 7.138], [3.821, 10.052, 0.342], [3.684, 3.82, 4.789], [4.426, 0.597, 9.891], [10.438, 0.67, 4.723], [8.802, 2.892, 3.593], [6.566, 3.569, 3.313], [7.008, 3.515, 0.675], [0.374, 2.064, 9.783], [1.915, 10.112, 8.546], [4.303, 9.772, 8.391], [8.064, 11.12, 9.092], [0.146, 0.052, 2.581], [7.643, 7.593, 8.379], [4.07, 1.524, 2.346], [9.806, 7.794, 3.332], [1.881, 10.066, 5.005], [2.15, 2.924, 1.535], [2.133, 4.696, 3.206], [5.666, 3.633, 9.841], [5.892, 1.414, 0.789]]}}, "structure_relaxed_by_dft": {"cubic_cell_side_angstrom": 11.157, "positions_angstrom": {"B": [[7.225, 10.694, 2.711], [6.95, 7.814, 3.561], [6.697, 11.007, 4.334], [8.509, 10.712, 0.04], [3.895, 6.305, 6.19], [5.607, 1.4, 4.941], [10.894, 4.585, 8.32], [8.125, 5.71, 4.058], [5.252, 10.437, 6.773], [10.295, 9.171, 6.785], [8.692, 5.196, 8.387], [2.049, 10.367, 3.024], [9.111, 5.88, 9.945], [9.879, 10.049, 8.424], [4.491, 0.406, 5.808], [9.101, 8.345, 10.567], [6.129, 5.964, 8.521], [0.29, 0.811, 6.556], [0.148, 10.434, 7.56], [6.888, 10.514, 6.108], [3.565, 10.597, 2.287], [6.781, 8.975, 2.265], [3.736, 5.127, 8.495], [0.028, 7.835, 5.969], [10.111, 1.882, 6.316], [9.443, 9.937, 10.104], [5.687, 5.909, 4.595], [7.243, 1.001, 5.453], [5.97, 8.652, 0.914], [5.422, 10.005, 5.142], [9.5, 4.662, 4.267], [7.73, 0.437, 1.253], [8.758, 1.705, 5.194], [6.028, 0.873, 6.684], [1.457, 4.573, 9.089], [5.172, 8.377, 9.562], [4.951, 2.569, 3.884], [0.07, 10.324, 5.839], [2.202, 2.827, 5.772], [9.506, 9.318, 0.604], [8.317, 9.909, 1.697], [10.011, 9.568, 2.31], [2.905, 0.629, 5.929], [10.07, 6.03, 1.129], [4.899, 8.274, 5.002], [1.75, 6.332, 7.345], [2.469, 8.258, 5.863], [0.598, 2.458, 5.966], [1.86, 1.619, 6.846]], "N": [[3.807, 7.723, 5.774], [9.668, 5.516, 0.011], [10.502, 6.508, 2.323], [5.833, 7.368, 4.416], [8.209, 7.161, 3.738], [9.638, 4.481, 7.584], [8.693, 7.301, 9.762], [2.817, 4.509, 9.445], [7.457, 5.842, 7.899], [6.766, 5.135, 4.038], [5.163, 4.922, 8.765], [1.404, 7.45, 6.473], [5.146, 8.73, 11.013], [0.312, 3.72, 9.359], [10.874, 7.294, 4.66], [0.861, 5.514, 8.139], [5.968, 7.354, 8.973], [4.554, 5.35, 5.34], [3.183, 5.931, 7.408]], "Si": [[10.111, 1.021, 8.232], [1.711, 9.298, 10.666], [3.487, 4.013, 10.992], [11.141, 5.703, 3.78], [0.088, 1.816, 0.933], [8.915, 2.163, 1.332], [0.744, 9.22, 1.614], [5.234, 10.006, 3.139], [3.376, 5.833, 1.455], [2.354, 1.144, 8.843], [9.757, 3.8, 5.979], [6.165, 1.539, 8.622], [1.913, 7.352, 0.742], [8.22, 9.42, 7.151], [3.784, 9.992, 0.345], [3.665, 3.85, 4.769], [4.422, 0.542, 9.899], [10.255, 0.471, 4.731], [8.78, 2.919, 3.533], [6.534, 3.598, 3.234], [7.004, 3.486, 0.705], [0.398, 2.038, 9.767], [1.899, 10.04, 8.516], [4.287, 9.751, 8.365], [8.089, 11.131, 9.034], [0.147, 0.122, 2.636], [7.626, 7.532, 8.413], [4.066, 1.524, 2.368], [9.813, 7.805, 3.345], [1.906, 10.075, 5.044], [2.167, 2.921, 1.547], [2.166, 4.722, 3.157], [5.654, 3.6, 9.884], [5.873, 1.339, 0.761]]}}, "notes_on_the_results": {"known_limit": "A later test found that the cells of amorphous B₄₈Si₃₃N₁₉ at 2.093 g/cm³ (a packing of 80) have partly unmixed. On average, N is 37% of the atoms in a cell's richer half and 1% in the other, where a random mix would give about 25% and 12%. The means over the cells may therefore depend on their size, and needn't be a uniform film's. "}, "run_times": ["melt and quenches on learned NEPs in LAMMPS, and an anneal on PET-MAD-S 1.6, 6 runs (98 to 102 atoms): 4,216 to 4,608 s each on 4 vCPUs (AMD EPYC).", "r²SCAN+rVV10 relaxation in VASP, 5 runs (98 to 102 atoms): 509 to 780 s each on 16 vCPUs (AMD EPYC).", "r²SCAN response to a field in VASP, 3 runs (98 to 102 atoms): 1,929 to 2,361 s each on 16 vCPUs (AMD EPYC).", "r²SCAN+rVV10 force constants in VASP, 3 runs (98 to 102 atoms): 401 to 618 s each on 16 vCPUs (AMD EPYC, Intel Xeon).", "r²SCAN+rVV10 elastic constants in VASP, 5 runs (98 to 102 atoms): 757 to 1,281 s each on 16 vCPUs (AMD EPYC, Intel Xeon).", "HSE06 levels in VASP, 3 runs (98 to 102 atoms): 76 to 135 s each on 16 vCPUs (AMD EPYC, Intel Xeon).", "r²SCAN optical spectrum in VASP, 3 runs (98 to 102 atoms): 235 to 591 s each on 16 vCPUs (AMD EPYC, Intel Xeon).", "r²SCAN response to a field in VASP (again, by damped steps, as the Born charges had missed their sum rule) (102 atoms): 4,652 s on 16 vCPUs (Intel Xeon).", "r²SCAN response to a field in VASP (again, by damped steps, as the Born charges had missed their sum rule), with no result: 12,894 s on 16 vCPUs (AMD EPYC)."]}